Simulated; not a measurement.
{"formula": "Hf2TcRu", "space_group": "Fm-3m", "property": "Mössbauer parameters", "of": {"nucleus": "99Ru"}, "method": {"name": "r²SCAN", "program": "dft", "known_error": "In our tests its isomer shifts missed 11 measured ones by 0.06 mm/s on average, of a range of 1.9."}, "notes": ["The parameters are for atoms at rest. Velocities are for the γ ray of 89.4 keV.", "The isomer shift is against Ru metal, from the density at the nucleus by a straight line that is fitted to the measured shifts of 11 sites. Four of those are complex ions, which we calculated in salts of our own choice.", "The values leave out spin–orbit coupling."], "values": {"sites": {"Ru": {"isomer_shift_mm_per_s": -0.06, "quadrupole_coupling_mm_per_s": 0}}}, "structure": {"cell": {"a": 6.473}, "sites": [["Hf", "8c", 0.25, 0.25, 0.25], ["Tc", "4a", 0, 0, 0], ["Ru", "4b", 0.5, 0.5, 0.5]], "relaxed_in": "r²SCAN", "starting_structure": "a calculated one from the Materials Project"}, "ground_state": {"method": "r²SCAN", "program": "dft", "energy_above_hull_meV_per_atom": 0, "magnetic_order": "none"}, "notes_on_the_results": {"notes": ["By Löwdin's projections, Ru's d orbitals hold 7.40 electrons. These counts move charge from anions to cations, so they compare only between sites with like neighbours, and to about 0.03 electron."]}, "run_times": {"this_property": ["r²SCAN single point with electric field gradients, 2 runs (4 atoms): 20 s (18×18×18 k-mesh) and 40 s (25×25×25 k-mesh) on 4 vCPUs (Intel Xeon).", "r²SCAN single point (4 atoms, 15×15×15 k-mesh): 18 s on 4 vCPUs (Intel Xeon).", "Together these used 5.2 vCPU-minutes."]}}